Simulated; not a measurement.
{"formula": "Dy2CdS4", "space_group": "Fd-3m", "property": "orbital make-up of the electronic states", "method": {"name": "r²SCAN+rVV10, with Löwdin's projections of the states", "program": "our DFT code", "known_error": "In our tests on 61 crystals, our DFT code and VASP agreed within 0.05 eV on a centre and 1 point on a share nine times in ten, but another choice of orbitals often changes a share by 10 to 60% of itself, and typically moves a centre by 0.1 eV, or by 0.3 for an early metal's d and 0.7 for a metal's p."}, "notes": ["Our DFT code projects the states on free atoms' orbitals, made orthogonal by Löwdin's method, and our own script averages over energy, so counts and shares are approximate.", "A shell's centre is the mean energy of the middle 80% of its filled states, over all its element's atoms, and its marks are the means around their 10% and 90% points. Its count includes its share of the bonds, so a formally empty shell has one too.", "In our tests against measurement (in arXiv:1505.05245 and arXiv:2007.11150), r²SCAN put the d states of Zn and Cd 1.6 to 3.2 eV too high.", "Energies are from the valence-band top, and states are counted down to −17 eV. A shell may have gaps between its marks, so its centre is a mean and needn't be a level. Weight in a distant band can pull a mark far out, and the centre too.", "The shares of the highest filled and the lowest empty state are means over any states that are degenerate with them. Those within 0.3 eV can differ, since a flatter band nearby can outweigh that state.", "The d shell of Dy is wide enough to take in part of the neighbours' states, so its weight in the filled states can be too high.", "The remaining notes are on the crystal's structure and ground state.", "Dy is calculated as trivalent, with its 4f electrons held in the core, so their moment and levels are left out. Its PAW file is pslibrary's, regenerated with an added f projector that was set by agreement with VASP.", "The gap in r²SCAN+rVV10 is typically 20 to 30% too narrow, by our tests."], "caution": "Some of these results are doubtful; see the notes after them.", "values": {"filled_shells": {"Dy 5d": {"electrons_per_atom": 1.8, "centre_eV": null, "lower_mark_eV": null, "upper_mark_eV": -1.1}, "Cd 4d": {"electrons_per_atom": 10.0, "centre_eV": -7.54, "lower_mark_eV": -7.6, "upper_mark_eV": -7.4}, "S 3p": {"electrons_per_atom": 4.9, "centre_eV": -1.72, "lower_mark_eV": -3.3, "upper_mark_eV": -0.6}}, "shares_within_0.3_eV_of_the_valence_band_top_percent": {"S 3p": 94, "Dy 5d": 3, "Cd 4d": 1, "the rest": 2}, "shares_within_0.3_eV_of_the_conduction_band_bottom_percent": {"Dy 5d": 52, "S 3p": 5, "the rest": 42}, "shares_of_the_highest_filled_state_percent": {"S 3p": 97, "Cd 4d": 2, "the rest": 1}, "shares_of_the_lowest_empty_state_percent": {"Dy 5d": 53, "the rest": 47}}, "structure": {"origin_choice": 2, "cell": {"a": 11.189}, "sites": [["Dy", "16c", 0, 0, 0], ["Cd", "8b", 0.375, 0.375, 0.375], ["S", "32e", 0.2433, 0.2433, 0.2433]], "relaxed_in": "r²SCAN+rVV10", "starting_structure": "a calculated one from the Materials Project"}, "ground_state": {"method": "r²SCAN+rVV10", "program": "our DFT code", "energy_above_hull_meV_per_atom": 16, "magnetic_order_without_4f_moments": "none"}, "notes_on_the_results": {"notes": ["Part of Dy 5d lies far down, among the s bands, which pull its lower mark down to −11.6 eV, and can pull its centre too, which comes out at −3.20 eV, so neither is given as a value.", "The rest of the states lies in shells that aren't named, such as most elements' outer s, or in no orbital, as between the atoms. At the conduction-band bottom it is so large that the named shells are a poor description. Most metals' empty p shells aren't projected on, so their neighbours' counts and shares take in part of that weight."]}, "run_times": {"this_property": ["Our DFT code, r²SCAN+rVV10 single point with density of states (14 atoms, 4×4×4 k-mesh, 9×9×9 k-mesh for the density of states): 17 s on 16 vCPUs (AMD EPYC)."]}}